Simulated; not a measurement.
{"formula": "SnO2", "space_group": "P4_2/mnm", "property": "relaxed structure and ground state", "method": {"name": "optB88-vdW", "program": "VASP 6.6.1", "in_general": "The crystal is relaxed with density functional theory in VASP, a plane-wave PAW code, using optB88-vdW, a nonlocal van der Waals functional, with spin. DFT starts from a learned potential's guess (PET-MAD or PET-OMat) where that lies near the starting structure, and from the starting structure too where the guess goes far. A few collinear magnetic orders are tried wherever a moment survives, and the relaxation keeps the starting symmetry unless such an order lowers it. All this is at 0 K, for perfectly ordered crystals, without zero-point energy, spin–orbit coupling or a Hubbard U. VASP gives the energies, forces and stresses, and our own optimiser moves the atoms and the cell, with the stress corrected for the finite cutoff."}, "values": {"volume_Å3_per_atom": 12.44, "density_g_per_cm3": 6.71, "formation_energy_eV_per_atom": -1.836, "band_gap_eV": 0.77, "least_direct_gap_eV": 0.77, "magnetic_order": "none"}, "structure": {"cell": {"a": 4.801, "c": 3.239}, "sites": [["Sn", "2a", 0, 0, 0], ["O", "4f", 0.3062, 0.3062, 0]], "relaxed_in": "optB88-vdW", "starting_structure": "a measured one from the Crystallography Open Database", "before_relaxation": {"space_group": "P4_2/mnm", "cell": {"a": 4.737, "c": 3.186}, "sites": [["Sn", "2a", 0, 0, 0], ["O", "4f", 0.3056, 0.3056, 0]]}}, "measured": ["Measured at an unlisted temperature: a = 4.737 Å and c = 3.186 Å (Bolzan et al., Acta Crystallographica B, 1997; COD 2101853). The relaxed volume is 4.4% larger. In the measured cell, the relaxed fractional coordinates put every atom within 0.01 Å of its measured place."], "notes_on_the_results": {"notes": ["Relaxed SnO₂: space group P4_2/mnm, 6 atoms in the primitive cell, 12.44 Å³ per atom, 6.71 g/cm³", "Neighbours: Sn has 6 O (2 at 2.08 and 4 at 2.09 Å) [SnO₆ octahedron, angles 78 to 102°]. O has 3 Sn (1 at 2.08 and 2 at 2.09 Å). The shortest Sn–Sn distance is 3.24 Å.", "Formation energy: −1.836 eV per atom, from grey Sn (space group Fd-3m) and O₂ molecules.", "Magnetism: no moments survive from a start with parallel spins.", "Band gap (optB88-vdW): 0.77 eV, direct, at Γ."]}, "run_times": {"this_calculation": ["VASP, optB88-vdW single point, 2 runs (6 atoms): 27 s (72 k-points, spin-polarised, light settings) and 32 s (250 k-points) on 16 vCPUs (AMD EPYC).", "The learned potential PET-OMat, finite-difference Hessian to precondition DFT's relaxation (6 atoms): 10 s on 4 vCPUs (AMD EPYC).", "VASP, optB88-vdW relaxation (6 atoms, 175 k-points, 3 steps): 52 s on 16 vCPUs (Intel Xeon).", "VASP, optB88-vdW single point with band energies (6 atoms, 250 k-points, bands at 166 k-points): 59 s on 16 vCPUs (AMD EPYC).", "Together these used 46 vCPU-minutes."]}}